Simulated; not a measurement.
{"formula": "Mg6PdIn5", "space_group": "Cmmm", "property": "electric field gradients and quadrupole couplings", "method": {"name": "r²SCAN", "program": "our DFT code", "known_error": "In our tests on 74 crystals, 83 quadrupole couplings of various elements lay typically 10% from the measured ones, and within 25% four times in five, though small ones can be far off."}, "notes": ["The gradients are for atoms at rest. Vzz is the tensor's principal value of largest size. A coupling is the size of eQVzz/h, for the isotope's tabulated quadrupole moment Q (Stone, IAEA, INDC(NDS)-0833, 2021). A site's number counts its element's sites in the structure's order.", "Spin–orbit coupling is left out, which can move the gradients at and beside In. In our tests it moved some heavy elements' by next to nothing, and Bi's in Bi₂Se₃ by over half.", "The gradient at Pd is what is left of large parts that cancel. In our repeats of gradients over 0.3 × 10²¹ V/m² that passed our other checks, our DFT code's and VASP's sizes differed by over a quarter at 3 of 36 sites of Pd and 12 of 55 of Pt."], "caution": "Some of these results are doubtful; see the notes after them.", "values": {"sites": {"Mg1": {"Vzz_1e21_V_per_m2": null}, "Mg2": {"Vzz_1e21_V_per_m2": -0.43, "asymmetry": 0.97, "isotope": "25Mg", "quadrupole_coupling_size_MHz": 2.09, "highest_NQR_line_MHz": 0.554}, "Pd": {"Vzz_1e21_V_per_m2": 2.21, "asymmetry": 0.48, "isotope": "105Pd", "quadrupole_coupling_size_MHz": 35.3, "highest_NQR_line_MHz": 10.2}, "In1": {"Vzz_1e21_V_per_m2": -3.68, "asymmetry": 0.37, "Vzz_axis": "along c", "isotope": "115In", "quadrupole_coupling_size_MHz": 68.7, "highest_NQR_line_MHz": 11.3}, "In2": {"Vzz_1e21_V_per_m2": 3.52, "asymmetry": 0.93, "Vzz_axis": "along b", "isotope": "115In", "quadrupole_coupling_size_MHz": 65.6, "highest_NQR_line_MHz": 10.1}, "In3": {"Vzz_1e21_V_per_m2": -2.39, "asymmetry": 0.19, "Vzz_axis": "along c", "isotope": "115In", "quadrupole_coupling_size_MHz": 44.7, "highest_NQR_line_MHz": 7.42}}}, "structure": {"cell": {"a": 4.461, "b": 13.32, "c": 8.586}, "sites": [["Mg", "4k", 0, 0, 0.2393], ["Mg", "8n", 0, 0.3381, 0.2309], ["Pd", "2b", 0.5, 0, 0], ["In", "2c", 0.5, 0, 0.5], ["In", "4i", 0, 0.1547, 0], ["In", "4j", 0, 0.1693, 0.5]], "relaxed_in": "r²SCAN", "starting_structure": "a calculated one from the Alexandria database"}, "ground_state": {"method": "r²SCAN", "program": "our DFT code", "energy_above_hull_meV_per_atom": 30, "magnetic_order": "none"}, "notes_on_the_results": {"notes": ["In 10²¹ V/m², Vzz comes out as −0.23 (asymmetry 0.70) at Mg1. That isn't given as a value, since it changes much with the k-points.", "At In1, a coarser mesh of k-points changes the gradient by 11%.", "At In2, a coarser mesh of k-points changes the gradient by 5%.", "At In3, a coarser mesh of k-points changes the gradient by 16%.", "By Löwdin's projections, In1's p orbital along the axis of Vzz holds 1.17 electrons, and the two across it 0.82 each on average; In2's p orbital along the axis of Vzz holds 0.93 electrons, and the two across it 1.08 each on average; In3's p orbital along the axis of Vzz holds 1.11 electrons, and the two across it 0.82 each on average. These counts move charge from anions to cations, so they compare only between sites with like neighbours, and to about 0.03 electron. In our tests such counts followed large changes of a gradient, but not always those of about 10%.", "At Mg2 and Pd, a coarser mesh of k-points may change the gradient by up to a quarter, or by 0.04 × 10²¹ V/m² where it is small.", "Where the asymmetry is near 1, Vzz's sign and axis say little."]}, "run_times": {"this_property": ["Our DFT code, r²SCAN single point with electric field gradients, 2 runs (12 atoms): 12 s (400 k-points) and 15 s (750 k-points) on 16 vCPUs (AMD EPYC).", "Our DFT code, r²SCAN single point (12 atoms, 400 k-points): 13 s on 16 vCPUs (AMD EPYC).", "Together these used 11 vCPU-minutes."]}}